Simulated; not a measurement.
{"formula": "Sr3ZnRhO6", "space_group": "R-3c", "property": "surface energy and work function", "of": {"face": "(1 1 -2 0)", "termination": "2 Sr, with 2 O at 0.21 Å beneath it as cut"}, "method": {"name": "r²SCAN on a slab", "program": "dft", "known_error": "In our r²SCAN tests on four faces of Fe and Ni, work functions were 0.25 to 1.0 eV too low, and Fe's mean surface energy matched measurement; other magnets' are untested."}, "notes": ["The slab was started in the crystal's magnetic order, and no other was tried at the face.", "The surface stress is rough: in our test on one face of a metal, it went from 0.8 to 1.9 N/m with the mesh and the thickness.", "The moments are sizes, for each element's outermost atoms, however deep those lie. Each is within a sphere whose radius is about 0.4 of its atom's shortest bond, so a change in that bond at the face changes the value by that alone.", "The cut breaks 25.9 Sr–O (2.49 to 2.70 Å) bonds per nm², for the two new faces together.", "The slab is bare and stoichiometric. A learned potential (PET-OMat) chose its cut and starting positions, from which r²SCAN relaxed it. A reconstruction may have been missed, and no other thickness was tried.", "The remaining notes are on the crystal's structure and ground state.", "r²SCAN can choose the wrong magnetic order, or give one to a crystal that really has none."], "caution": "The crystal's structure or ground state is in some doubt; see the notes after the results.", "values": {"surface_energy_J_per_m2": 1.04, "work_function_eV": 2.55, "tensile_surface_stress_averaged_over_directions_N_per_m": 1.0, "outer_atoms_move_out_from_slab_middle_A": {"Sr": -0.21}, "moment_within_spheres_of_topmost_atoms_μB": {"Rh": 0.51}, "their_moment_within_spheres_in_the_crystal_μB": {"Rh": 0.52}}, "structure": {"cell": {"a": 9.607, "c": 11.13}, "sites": [["Sr", "18e", 0.3649, 0, 0.25], ["Zn", "6a", 0, 0, 0.25], ["Rh", "6b", 0, 0, 0], ["O", "36f", 0.0202, 0.1726, 0.3877]], "relaxed_in": "r²SCAN", "starting_structure": "a measured one from the Crystallography Open Database", "slab": {"atoms": 88, "thickness_A": 19.2, "surface_cell": {"a": 6.58, "b": 9.39, "gamma": 93.5}}}, "ground_state": {"method": "r²SCAN", "program": "dft", "energy_above_hull_meV_per_atom": 0, "magnetic_order": "ferromagnetic"}, "notes_on_the_results": {"notes": ["The remaining notes are on the crystal's structure and ground state.", "A distortion to a lower symmetry strains the crystal by up to 1.5% and shifts atoms by up to 0.09 Å, which is averaged out in the structure that is given.", "Without a U, the gap in r²SCAN of a compound with moments on an open d shell can be several times too narrow.", "The ground state leaves out spin–orbit coupling, which is strong on Rh, and can change or remove the moments, and with them the order and any gap."]}, "run_times": {"this_property": ["The learned potential PET-OMat, first guess at the structure, which DFT may not use (44 atoms): 13 s on 4 vCPUs (AMD EPYC).", "The learned potential PET-OMat, screening and relaxations of candidate slabs, 4 runs: from 2.7 min (at most 96 atoms, 1 face) to 8.3 min (at most 200 atoms, 4 faces) on 16 vCPUs (AMD EPYC), summing to 21 min.", "r²SCAN relaxation in a fixed cell, 3 runs (88 atoms, spin-polarised, cell with vacuum): from 8.9 min (24 k-points, 8 steps) to 11 min (24 k-points, 6 steps) on 16 vCPUs (AMD EPYC), summing to 30 min.", "r²SCAN single point, 4 runs (spin-polarised): from 2.8 min (44 atoms, 378 k-points) to 7.3 min (88 atoms, 54 k-points, cell with vacuum) on 16 vCPUs (AMD EPYC), summing to 17 min.", "r²SCAN single point, 2 runs (88 atoms, spin-polarised, cell with vacuum): 5.6 min (36 k-points) and 6.8 min (54 k-points) on 32 vCPUs (AMD EPYC).", "r²SCAN single point with band energies (88 atoms, 54 k-points, bands at 14 k-points, spin-polarised, cell with vacuum): 9.8 min on 32 vCPUs (Intel Xeon).", "Together these used 30 vCPU-hours.", "These runs were for 3 cuts of its faces together."]}}